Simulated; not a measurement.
{"formula": "SrFe2P2", "space_group": "I4/mmm", "property": "band gap", "method": {"name": "HSE06, without phonons or spin–orbit coupling", "program": "dft", "known_error": "In our tests HSE06 closed several narrow gaps, of up to 0.3 eV, and an optical one of 0.75 eV. A zero can also be false where the real crystal has a lower symmetry."}, "notes": ["The run keeps the crystal's symmetry, so it could miss a gap that needs orbitals or charges to order.", "The remaining notes are on the crystal's structure and ground state.", "In square sheets of Fe in tetrahedra, r²SCAN gives moments that are too large, and often a gap. Real crystals with such sheets are mostly metals, with smaller moments or, as in FeSe and LiFeAs, no magnetic order.", "r²SCAN can give a metal moments that are too large, or that the real one lacks, and can choose the wrong order."], "caution": "The crystal's structure or ground state is in some doubt; see the notes after the results.", "structure": {"cell": {"a": 3.846, "c": 11.981}, "sites": [["Sr", "2a", 0, 0, 0], ["Fe", "4d", 0, 0.5, 0.25], ["P", "4e", 0, 0, 0.3536]], "relaxed_in": "r²SCAN", "starting_structure": "a calculated one from the Materials Project"}, "values": {"band_gap_eV": 0.0}, "measured": ["Measured: band gap 0 eV (a metal, no gap)."], "ground_state": {"method": "r²SCAN", "program": "dft", "energy_above_hull_meV_per_atom": 0, "band_gap_eV": 0.0, "magnetic_order": "antiferromagnetic"}, "notes_on_the_results": {"notes": ["The valence and conduction bands overlap, by at least 0.04 eV.", "The remaining notes are on the crystal's structure and ground state.", "In its magnetic order, a distortion strains the crystal by up to 1.6%, which is averaged out in the structure that is given."]}, "run_times": {"this_property": ["HSE06 single point with band energies, 3 runs (10 atoms, 90 k-points, spin-polarised): from 6.2 min (bands at 6 k-points) to 8.2 min (bands at 7 k-points) on 16 vCPUs, summing to 21 min.", "HSE06 single point (10 atoms, 90 k-points, spin-polarised): 1.9 min on 16 vCPUs (Intel Xeon).", "Together these used 6.1 vCPU-hours."]}}